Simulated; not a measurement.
{"formula": "BaAuPuS3", "space_group": "Cmcm", "property": "Mössbauer parameters", "of": {"nucleus": "197Au"}, "method": {"name": "r²SCAN", "program": "dft", "known_error": "Those of linear gold(I) were 11 to 38% too small, and those of square-planar gold(III) up to 1.9 mm/s off, most of all where the measured one is near zero. These runs use the DFT code's usual PAW data, as the ground state did."}, "notes": ["The hyperfine field rests on the calculated magnetic order, leaves out its orbital and dipolar parts, which can be as large, and isn't given as a value. It has hardly been tested at this nucleus, and may be several times off.", "Spin–orbit coupling is left out, which can move the gradients at and beside Au and Pu. In our tests it moved some heavy elements' by next to nothing, and Bi's in Bi₂Se₃ by over half.", "The gradients are those of the magnetic state, whose order, uneven filling of the orbitals or slight distortion can give a site a gradient or an asymmetry that the structure's symmetry forbids.", "The remaining notes are on the crystal's structure and ground state.", "A partly filled 5f shell has several states in r²SCAN, and a calculation can end in one that is up to 0.1 eV per atom above the lowest, with another gap and another ranking of the magnetic orders.", "r²SCAN puts the filled 5f levels of plutonium too high and the empty ones too low, so the real gap may be much wider than r²SCAN's.", "r²SCAN can choose the wrong magnetic order, or give one to a crystal that really has none."], "caution": "The crystal's structure or ground state is in some doubt; see the notes after the results.", "structure": {"cell": {"a": 4.158, "b": 13.761, "c": 10.475}, "sites": [["Ba", "4c", 0, 0.2537, 0.25], ["Au", "4c", 0, 0.539, 0.25], ["Pu", "4a", 0, 0, 0], ["S", "4c", 0, 0.9233, 0.25], ["S", "8f", 0, 0.3638, 0.5527]], "relaxed_in": "r²SCAN", "starting_structure": "a calculated one from the Alexandria database"}, "values": {"sites": {"Au": {"isomer_shift_mm_per_s": null, "quadrupole_splitting_mm_per_s": -1.78, "Vzz_1e21_V_per_m2": -15.6, "asymmetry": 0.68, "Vzz_axis": "along c", "contact_hyperfine_field_T": null}}}, "ground_state": {"method": "r²SCAN", "program": "dft", "energy_above_hull_meV_per_atom": 40, "magnetic_order": "ferromagnetic", "kind_of_order_is_decided_in_this_method": false}, "notes_on_the_results": {"notes": ["The parameters are for atoms at rest. Velocities are for the γ ray of 77.3 keV. The splitting has the sign of eQVzz, for the ground level's tabulated quadrupole moment Q of +547 mb (Stone, IAEA, INDC(NDS)-0833, 2021).", "At Au the isomer shift comes out as −1.11 mm/s.", "At Au the calculation gives a contact hyperfine field of −0.2 T, counted as positive along the crystal's net spin moment.", "By Löwdin's projections in the DFT code, Au's d orbitals hold 9.66 electrons, and dxy + dx²−y² − (dxz + dyz)/2 − dz² is +0.04, with z along the axis of Vzz. These counts move charge from anions to cations, so they compare only between sites with like neighbours, and to about 0.03 electron. A positive imbalance makes Vzz more positive, but uneven p orbitals, which aren't counted, often outweigh it.", "The isomer shift is against a source in Pt, from the density at the nucleus by a straight line that is fitted to the measured shifts of 12 sites. It misses those by nearly a fifth of their range, so the shift isn't given as a value.", "The remaining notes are on the crystal's structure and ground state.", "The ground state's moments on plutonium are the spins alone, without the orbital moments that spin–orbit coupling brings. The real moments on plutonium, and their order, may be quite different, or they may vanish.", "The magnetic order is undecided, since the lowest states are too close to rank with confidence.", "The magnetic order is in doubt, since the runs that ranked the orders may have filled the orbitals differently.", "We don't give the band gap with spin–orbit coupling, which is in doubt."]}, "run_times": {"this_property": ["r²SCAN single point with electric field gradients (12 atoms, 144 k-points, spin-polarised): 3.9 min on 4 vCPUs (Intel Xeon).", "r²SCAN single point (12 atoms, 144 k-points, spin-polarised): 75 s on 16 vCPUs (Intel Xeon).", "Together these used 36 vCPU-minutes."]}}